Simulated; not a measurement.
{"subject": "Segregation of Au to the coincidence interface of Cu(111) with Ta-terminated WC-type TaN(0001)", "series": ["Guests at the coincidence interface of Cu(111) with Ta-terminated WC-type TaN(0001), in which the guest changes", "Au at the interfaces of Cu (fcc), in which the other material or the faces that meet changes"], "method": "Plane-wave PAW r²SCAN, at a cutoff of 510 eV, with no spin–orbit coupling, zero-point energy or entropy. The periodic cell has 147 sites and one guest for every 0.66 nm² of the interface, 8.8 Å from its images. Its size is fixed, and its second interface, whose atoms are held, is 14.7 Å away across the Cu. The learned potential PET-MAD proposed forms at the interface from 19 starts. r²SCAN relaxed 6 of those forms, mostly the likeliest to be lowest. The perfect crystal, in a cell of 108 sites, was searched likewise. The starts had the guest both on sites and in holes, and an atom that it replaces goes to the perfect crystal. A guest beside a vacancy wasn't tried, and a large one may lie lower there. Nor was it tried on the sites of the TaN or inside that, where it may lie lower. Relaxations ran to 0.015 eV/Å, looser than the program's default, on 6 k-points with a Gaussian smearing of 0.25 eV. Each energy is a single point on 33 k-points, at a smearing of 0.15 eV, with a search for lower electronic states, extrapolated to no smearing. In those the program solves a few k-points and interpolates to the rest, which isn't its default, and the search's trials take a coarser mesh. The other cells' meshes are about as dense. The other methods are such single points on r²SCAN's lowest structures, scaled to their own volume of Cu: PBEsol (480 eV, lengths × 0.9964) and RPBE (480 eV, lengths × 1.0269). Neighbours are an element's atoms up to 1.25 times as far as its nearest. A segregation energy is a form's energy less that of the guest's lowest form in the perfect crystal, so a negative one means that the interface binds it. Whether the guest would dissolve or precipitate isn't tested.", "known_errors": "In our tests on 6 cases at interfaces, twice the area moved the lowest segregation energy by 0.04 eV on average (8% of the mean size, and at most 0.11 eV), and the change in the work of separation by 0.07 eV on average (8% of the mean size, and at most 0.18 eV). Harder searches on other potentials found a form over 0.05 eV lower, in the bulk or at the interface, in none of 20 random cases, and on the faces in 4 of 20. None of those tests had a compound wire or SiO2. ", "lab_check": "Too few measurements could be compared to pass or fail our segregation energies at interfaces. Against the only one, a loosely measured enthalpy at Al's interface with Al₂O₃, r²SCAN bound the guest too weakly, by 57% of the measured size.", "clean_interface": {"method": "r²SCAN", "surface_cells_of_wire_and_partner": [4, 3], "angle_between_their_shortest_lattice_vectors_deg": 30.0, "wire_strain_percent": 0, "partner_principal_strains_percent": [-0.6, -0.6], "wire_thickness_A": 14.7, "partner_thickness_A": 11.0, "wire_atoms_in_a_full_layer": 12, "wire_atoms_added_at_the_interface": 0, "wires_outer_layers": [{"atoms": 12, "spacing_from_the_partners_first_layer_A": 2.31}], "pairs_across_the_interface": {"Cu-N": {"shortest_A": 3.84}, "Cu-Ta": {"shortest_A": 2.54, "within_3.62_A": {"pairs_per_nm2": 54.2, "mean_A": 2.9}}}, "work_of_separation_J_m2": 3.86, "work_of_parting_one_layer_within_the_wire_J_m2": 3.1, "found_by": "learned potentials' searches over translations and the number of the wire's atoms, with the lowest forms relaxed in r²SCAN. The orientation and termination were chosen, and the interface was kept sharp."}, "in_the_perfect_crystal": [{"form": "in place of Cu", "r²SCAN": {"site_without_the_guest": {"neighbours": "12 Cu at a mean 2.53 Å", "Voronoi_volume_A3": 11.4}, "guest_to_neighbours_A": {"Cu": [2.6, 2.6, 2.6, 2.6, 2.6, 2.6, 2.6, 2.6, 2.6, 2.6, 2.6, 2.6]}, "guest_Voronoi_volume_A3": 12.4, "largest_move_of_the_host_A": 0.07, "guest_Bader_charge_e": -0.59}}], "at_the_interface": [{"form": "in place of Cu, 1.2 Å from the plane (the roomiest site)", "such_places_per_nm2": 13.55, "r²SCAN": {"site_without_the_guest": {"neighbours": "9 Cu at a mean 2.54 Å and 3 Ta at a mean 2.93 Å", "Voronoi_volume_A3": 12.6}, "guest_to_neighbours_A": {"Cu": [2.45, 2.57, 2.6, 2.62, 2.62, 2.64, 2.64, 2.7, 2.76], "Ta": [2.62, 3.07, 3.08]}, "guest_Voronoi_volume_A3": 13.6, "largest_move_of_the_host_A": 0.19, "guest_Bader_charge_e": -0.84, "segregation_energy_eV": -0.03}}, {"form": "in place of Cu, 3.2 Å from the plane", "such_places_per_nm2": 13.55, "r²SCAN": {"site_without_the_guest": {"neighbours": "12 Cu at a mean 2.53 Å", "Voronoi_volume_A3": 11.5}, "guest_to_neighbours_A": {"Cu": [2.56, 2.56, 2.58, 2.59, 2.59, 2.59, 2.6, 2.61, 2.62, 2.62, 2.63, 2.68]}, "guest_Voronoi_volume_A3": 12.5, "largest_move_of_the_host_A": 0.11, "guest_Bader_charge_e": -0.59, "segregation_energy_eV": -0.02}}, {"form": "in place of Cu, 3.2 Å from the plane (the tightest site)", "such_places_per_nm2": 4.52, "r²SCAN": {"site_without_the_guest": {"neighbours": "12 Cu at a mean 2.53 Å", "Voronoi_volume_A3": 11.5}, "guest_to_neighbours_A": {"Cu": [2.56, 2.56, 2.56, 2.61, 2.61, 2.61, 2.61, 2.61, 2.61, 2.61, 2.61, 2.62]}, "guest_Voronoi_volume_A3": 12.4, "largest_move_of_the_host_A": 0.09, "guest_Bader_charge_e": -0.6, "segregation_energy_eV": -0.01}}, {"form": "in place of Cu, 1.1 Å from the plane", "such_places_per_nm2": 4.52, "r²SCAN": {"site_without_the_guest": {"neighbours": "9 Cu at a mean 2.54 Å and 3 Ta at a mean 2.82 Å", "Voronoi_volume_A3": 12.3}, "guest_to_neighbours_A": {"Cu": [2.48, 2.48, 2.48, 2.62, 2.62, 2.62, 2.72, 2.72, 2.72], "Ta": [2.87, 2.87, 2.88]}, "guest_Voronoi_volume_A3": 13.3, "largest_move_of_the_host_A": 0.16, "guest_Bader_charge_e": -0.88, "segregation_energy_eV": 0.17}}, {"form": "near a site of Cu, whose atom it has pushed into a hole, 1.1 Å from the plane", "such_places_per_nm2": 13.55, "r²SCAN": {"site_without_the_guest": {"neighbours": "9 Cu at a mean 2.54 Å and 3 Ta at a mean 2.93 Å", "Voronoi_volume_A3": 12.6}, "guest_off_that_site_A": 0.78, "guest_to_neighbours_A": {"Cu": [2.4, 2.45, 2.47, 2.5, 2.51, 2.66, 2.68, 2.73, 2.97], "Ta": [2.72, 2.82, 3.28]}, "guest_Voronoi_volume_A3": 13.1, "largest_move_of_the_host_but_for_the_pushed_atom_A": 0.94, "guest_Bader_charge_e": -0.84, "segregation_energy_eV": 1.19}}, {"form": "interstitial, 1.2 Å from the plane", "such_places_per_nm2": 4.52, "r²SCAN": {"nearest_site_of_the_clean_cell_A": 1.47, "guest_to_neighbours_A": {"Cu": [2.41, 2.41, 2.41, 2.62, 2.62, 2.62, 2.62, 2.63, 2.63], "Ta": [2.89, 2.89, 2.9]}, "guest_Voronoi_volume_A3": 12.7, "largest_move_of_the_host_A": 0.98, "guest_Bader_charge_e": -0.86, "segregation_energy_eV": 1.3}}], "lowest_form": {"segregation_energy_eV": {"r²SCAN": -0.03, "PBEsol": -0.07, "RPBE": -0.1}, "agreement": "In PBEsol and RPBE the interface binds the guest. In r²SCAN the value is within 0.05 eV of zero. They span 0.07 eV, or 70% of the largest."}, "cohesion": {"method": "The cell is parted between its two materials by 13 Å of vacuum, with a dipole correction, and relaxed. The change in the work of separation is the guest's energy on the faces less that in its lowest form at the interface (Rice and Wang's measure), so a positive one strengthens it and a negative one embrittles it. This is ideal brittle parting, with no plasticity, and it matters only as far as the guest gathers there. r²SCAN relaxed 3 of the potential's forms on the faces. The two materials stay joined at the cell's second interface.", "lab_check": "This sort missed its lab check, of the sign of a guest's effect on adhesion. With the guest in the lowest form that counted on either face, r²SCAN (in some cases r²SCAN+rVV10) had the right sign in 12 of 13 cases where it lowers a measured adhesion, and in 6 of 11 where it raises one (3 of 11 before we found values on oxides' faces unsound, and stopped counting them). With the guest kept on the wire's face those were 9 of 13 and 9 of 11. Most of the measurements are loose, and a bare face can be far more reactive than a real one.", "doubts": ["Some of these results are doubtful; see the notes after them."], "with_the_guest_on_the_face_of_the_wire": {"form": "in place of Cu, 0.2 Å beyond the outermost plane of the face of Cu", "r²SCAN": {"site_without_the_guest": {"neighbours": "9 Cu at a mean 2.52 Å"}, "guest_to_neighbours_A": {"Cu": [2.59, 2.59, 2.59, 2.59, 2.59, 2.59, 2.7, 2.7, 2.7]}, "largest_move_of_the_host_A": 0.07, "guest_Bader_charge_e": -0.53, "change_in_work_function_eV": 0.05, "segregation_energy_eV": -0.63}, "change_in_work_of_separation_eV_per_guest": {"r²SCAN": -0.6, "PBEsol": -0.51, "RPBE": -0.42}, "at_this_coverage": {"r²SCAN": {"J_m2": -0.14, "percent_of_the_clean_work": -3.7}}, "agreement": "The methods agree on the sign. In r²SCAN, PBEsol and RPBE it lowers the work of this parting, which isn't the easiest. They span 0.18 eV, or 30% of the largest."}, "with_the_guest_on_the_face_of_the_other_material": {"form": "added, 2.1 Å beyond the outermost plane of the face of TaN", "r²SCAN": {"guest_to_neighbours_A": {"Ta": [2.7, 2.7, 2.7], "N": [3.53]}, "largest_move_of_the_host_A": 0.05, "guest_Bader_charge_e": -0.67, "change_in_work_function_eV": -0.58, "segregation_energy_eV": -1.04}, "change_in_work_of_separation_eV_per_guest": {"r²SCAN": -1.01, "PBEsol": -0.78}, "at_this_coverage": {"r²SCAN": {"J_m2": -0.24, "percent_of_the_clean_work": -6.3}}}, "notes_on_the_results": {"doubts": ["In r²SCAN, on the faces, the cell without the guest is magnetic, which may be an artefact.", "The clean Cu parts more easily within itself, so this isn't where the joint would break, and its own atoms may also gain by staying on the other face."]}}, "structure": {"about": "The lowest form at the interface, relaxed in r²SCAN, in Å, from the guest outwards. The interface is normal to z.", "cell": [[7.585, 4.379, 0.0], [-7.585, 4.379, 0.0], [0.0, 0.0, 25.724]], "atoms": "Au 0.00 0.00 0.00; Cu 1.23 2.12 0.01; Cu 1.23 0.56 -2.18; Cu -1.60 2.06 -0.01; Ta -0.58 -1.02 2.34; Cu -1.40 0.54 -2.15; Cu 2.60 -0.35 -0.02; Cu -2.62 -0.34 -0.06; Cu 1.00 -2.44 -0.05; Cu -0.13 -1.64 -2.14; Cu -1.38 -2.38 0.01; Ta -0.53 1.95 2.30; Ta 1.97 0.51 2.30; Cu -0.12 2.68 -2.11; Cu 2.40 -1.69 -2.11; Cu -2.64 -1.69 -2.13; N 0.29 0.48 3.77; Ta -3.09 0.51 2.30; Ta 2.00 -2.43 2.30; Cu -0.05 4.06 -0.05; Cu 3.56 1.99 -0.06; Cu 2.41 2.75 -2.13; Cu 3.70 0.53 -2.12; Cu -0.11 1.25 -4.19; Cu -2.68 2.75 -2.11; Cu -3.93 1.95 0.02; Cu 1.15 -0.94 -4.19; Cu -3.88 0.54 -2.12; N -2.24 -0.97 3.78; N 0.30 -2.43 3.78; Cu -1.38 -0.93 -4.19; Ta -3.06 -2.43 2.30; Ta -0.56 -3.87 2.30; N -2.23 1.95 3.77; N 2.82 -0.96 3.77; Cu 2.43 1.27 -4.20; Cu 5.04 -0.04 -0.01; N 0.29 3.41 3.77; N 2.83 1.95 3.77; Cu -5.10 -0.07 -0.02; Cu -2.64 1.27 -4.19; Ta 4.49 -0.99 2.30; Cu -0.11 -3.12 -4.18; Ta -0.55 -0.97 5.20; Cu 1.14 3.44 -4.18; Ta -0.55 1.95 5.19; Cu -1.38 3.44 -4.17; Ta 1.98 0.49 5.19; Cu 3.67 -0.93 -4.18; Cu -3.90 -0.93 -4.18; Ta -3.08 0.49 5.20; Ta 1.98 -2.43 5.20; N -4.76 0.49 3.77; Ta -5.61 -0.98 2.31; Cu -0.12 -0.21 -6.25; Ta -3.08 -2.43 5.20; Ta -0.55 -3.89 5.20; N 5.34 0.48 3.77; Cu 4.95 1.25 -4.19; Cu 6.25 0.53 -2.11; Cu 1.15 1.98 -6.25; N 0.29 0.49 6.64; Cu -1.38 1.98 -6.24; Cu 2.41 -0.21 -6.25; Cu -5.17 1.25 -4.18; Cu -2.65 -0.21 -6.25; Cu 1.15 -2.40 -6.25; Cu -6.43 0.52 -2.12; Cu -1.38 -2.40 -6.25; Ta 4.51 -0.97 5.19; N -2.24 -0.97 6.64; N 0.29 -2.43 6.64; N -2.23 1.95 6.64; N 2.82 -0.97 6.64; N 0.29 3.41 6.64; N 2.82 1.95 6.64; Cu -0.12 4.17 -6.24; Cu 3.68 1.98 -6.25; Cu -3.91 1.98 -6.24; Ta -5.61 -0.97 5.20; Cu 4.94 -0.22 -6.24; Cu -5.18 -0.22 -6.24; Ta -0.55 -0.97 8.09; N -4.76 0.49 6.64; Ta -0.55 1.95 8.09; Ta 1.98 0.49 8.09; Cu 1.14 0.51 -8.30; Cu -1.38 0.51 -8.31; Cu -0.12 -1.69 -8.30; N 5.35 0.49 6.64; Ta -3.08 0.49 8.09; Ta 1.98 -2.43 8.09; Cu -0.12 2.71 -8.30; Cu 2.41 -1.67 -8.30; Cu -2.64 -1.67 -8.30; Ta -3.08 -2.43 8.09; Ta -0.55 -3.89 8.09; Cu 2.41 2.69 -8.30; Cu 3.67 0.51 -8.30; Cu -2.65 2.69 -8.30; Cu -3.92 0.51 -8.30; Ta 4.51 -0.97 8.09; N 0.29 0.49 9.51; N -2.24 -0.96 9.51; N 0.30 -2.43 9.51; Ta -5.61 -0.97 8.09; N -2.23 1.95 9.51; N 2.82 -0.96 9.51; N 0.29 3.42 9.51; N 2.83 1.95 9.51; Cu 6.19 0.51 -8.30; Cu -0.14 1.27 -10.36; Cu 1.14 -0.96 -10.37; Cu -1.35 -0.96 -10.36; Cu -6.44 0.51 -8.30; N -4.77 0.49 9.51; Cu 2.38 1.20 -10.36; Cu -2.68 1.20 -10.36; Cu -0.15 -3.18 -10.36; N 5.35 0.49 9.51; Cu 1.18 3.42 -10.36; Cu -1.39 3.42 -10.37; Ta -0.56 -0.99 10.98; Cu 3.71 -0.96 -10.36; Cu -3.92 -0.96 -10.37; Ta -0.52 1.95 10.98; Ta 1.97 0.52 10.98; Ta -3.09 0.52 10.98; Ta 2.01 -2.42 10.98; Cu 4.92 1.27 -10.36; Ta -3.05 -2.42 10.98; Ta -0.56 -3.86 10.98; Cu -5.20 1.27 -10.36; Ta 4.50 -0.99 10.98; Ta -5.62 -0.99 10.98; Cu -0.04 -0.09 -12.43; Cu 1.14 1.95 -12.47; Cu -1.56 1.96 -12.43; Cu 2.49 -0.39 -12.43; Cu -2.57 -0.39 -12.43; Cu 0.96 -2.42 -12.43; Cu -1.39 -2.43 -12.47; Cu -0.04 3.99 -12.43; Cu 3.49 1.96 -12.43; Cu -3.92 1.95 -12.47; Cu 5.02 -0.09 -12.43; Cu -5.09 -0.09 -12.43"}, "run_times": ["relaxations with the learned potential PET-MAD, which propose the guest's sites, 3 runs (108 to 147 atoms): 137 to 204 s each on 16 vCPUs (AMD EPYC, Intel Xeon).", "r²SCAN relaxation, 4 runs (108 to 109 atoms): 95 to 485 s each on 8 vCPUs (AMD EPYC, Intel Xeon).", "r²SCAN single point, with a search for lower electronic states, in the DFT code, 3 runs (108 to 147 atoms): 36 to 220 s each on one H200.", "r²SCAN single point, with a search for lower electronic states, in the DFT code (108 atoms): 665 s on 16 vCPUs (AMD EPYC).", "PBEsol stresses of the perfect crystal, for its lattice, in the DFT code (1 atoms): 4 s on 16 vCPUs (AMD EPYC).", "PBEsol single point, with a search for lower electronic states, in the DFT code, 2 runs (108 to 147 atoms): 542 to 638 s each on 16 vCPUs (AMD EPYC, Intel Xeon).", "PBEsol single point, with a search for lower electronic states, in the DFT code, 2 runs (108 to 147 atoms): 22 to 85 s each on one H200.", "RPBE stresses of the perfect crystal, for its lattice, in the DFT code (1 atoms): 5 s on 16 vCPUs (AMD EPYC).", "RPBE single point, with a search for lower electronic states, in the DFT code, 2 runs (108 to 147 atoms): 343 to 888 s each on 16 vCPUs (AMD EPYC, Intel Xeon).", "RPBE single point, with a search for lower electronic states, in the DFT code, 4 runs (108 to 148 atoms): 30 to 87 s each on one H100.", "r²SCAN relaxation, in which at least one calculation stopped for want of memory, 10 runs: 510 to 1,778 s each on 8 vCPUs (AMD EPYC, Intel Xeon, Intel Xeon Platinum 8488C).", "r²SCAN relaxation, 7 runs (147 to 148 atoms): 236 to 605 s each on 16 vCPUs (AMD EPYC, AMD EPYC 9755, Intel Xeon).", "r²SCAN relaxation, 8 runs (147 to 148 atoms): 15 to 28 s each on one H100.", "r²SCAN single point, with a search for lower electronic states, in the DFT code, 8 runs (147 to 148 atoms): 60 to 180 s each on one H100.", "PBEsol single point, with a search for lower electronic states, in the DFT code, 3 runs (147 to 148 atoms): 36 to 81 s each on one H100.", "r²SCAN single point, with a search for lower electronic states, in the DFT code, in which at least one calculation stopped for want of memory (147 atoms): 4,611 s on 16 vCPUs (AMD EPYC).", "RPBE single point, with a search for lower electronic states, in the DFT code (147 atoms): 85 s on one H200."]}